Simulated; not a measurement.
{"film": "amorphous InGaZnO₄", "defect": "one F in place of an O", "series": "F atoms in place of O in amorphous InGaZnO₄, from site to site", "method": "Plane-wave PAW DFT in our DFT code, at the one k-point (¼, ¼, ¼) and at the film's own fixed lattice. r²SCAN found the structures, with the middle of a smooth cutoff at 330 eV in the searches and then at 540 eV. HSE06, DD-PBE0 and HISS are single points at those structures, at 510 eV. DD-PBE0 has 1/ε∞ = 0.276 of exact exchange, by the film's calculated ε∞, and HISS is a double range-separated hybrid. An even number of electrons was relaxed without spin, and then tested for a lower magnetic state in r²SCAN, but not in the hybrids. \"HSE06, relaxed\" is no single point, but has each structure converged again in HSE06. At each charge DFT relaxed starting structures about the site. Where a first round of those gave a form of the wanted sort, with an even number of electrons, a learned potential proposed more. The lowest form of that sort was taken, which needn't be the lowest in the cell. Where hops were searched, it then settled, step by step, into any lower minimum that it reaches with its charge kept, either over less than 0.2 eV or, if that minimum is no hop away, by a way no higher than its lowest hop. The film wasn't annealed about it. At +1 it's the ion F⁻ at the chosen O's site, or within 2.5 Å of it. At −1, r²SCAN searched for a form that traps two further electrons on metals, of which one lies within 4.2 Å of that site or of the ion. Where there is none, or the level (+1/−1) lies over the conduction edge, it's a shallow donor as far as this search shows, and any such trap is at most metastable. Its starts had the ion at or beside its site, so that form and level are for an ion that has had no time to diffuse away. Parting into a neutral vacancy and a distant ion is often lower, and is estimated apart, where both were calculated. That adds the vacancy's formation energy to that of the added ion that is its cell's lowest in r²SCAN, with no interaction or barrier. Charge 0 wasn't searched, since all three traps of one electron that we tested gave it to the band in a larger cell. A formation energy has the Fermi level at the same method's conduction edge, counts F from ½F₂ and O from ½O₂ at rest, and has Kumagai and Oba's correction for a charge's images. A level (q/q′) is the Fermi level at which those charges' lowest forms tie. Unless they say otherwise, levels are counted from the same method's conduction edge in the perfect cell, with its atoms at rest, so a positive one is in the band. The valence edge is that cell's highest filled level, and a level under it means that the holes would rather be in the band. Two charges' forms may lie at different places, and what is calculated from both then includes the energy of that move. The edges are from a 2×2×2 mesh through Γ. Electrons that spread over more than a quarter of the atoms are the band's, and give no value. Atoms' charges and spins, lengths and harmonic wavenumbers are r²SCAN's, the last with all but the defect's own atoms held. A free energy adds the ideal gases, those atoms' modes and an O₂'s spin states, less the chosen O's three modes for each O of the film that those atoms include or replace, and no other change in the film's vibrations or edges. To see whether the glass itself had relaxed, each of r²SCAN's forms was undone and relaxed, which can miss a gain. A form one hop away wasn't, and may include one. It's the end of a hop that was recorded, and others may end lower. In, Ga and Zn count as bonded to O, F or N within 2.65, 2.35 and 2.5 Å, and to Cl within 0.35 more. Two anions are bonded within 2.1 Å, or 2.3 with Cl. A metal's count of O leaves out an added O₂. Its bond to O is broken or made if it passes that length by 0.15 Å on both sides. Coordinates are in Å from the middle of the defect's anions, or from the O that has most of a lone hole, as are a form's distances to the chosen site and to other forms. The film's change leaves out any atom that is added or taken out, with its bonds.", "film's_making": "The film is modelled by 8 cubic, periodic and stoichiometric cells of 168 atoms, with no surface and no hydrogen of their own. A learned potential cooled each from a melt, at 10 K/ps from 1,900 to 700 K, at no pressure. r²SCAN relaxed the cells to zero pressure, though a cube keeps a shear stress of about 1 GPa, and aged them: it put a vacancy (neutral, and +2) or a proton at each O, or a hydride beside each metal atom, relaxed, undid that and relaxed again, and kept any form that was over 0.04 eV lower with no O–O or metal–metal bond. A wider search can still find lower ones. A sputtered or ALD film isn't made so, and its structure may differ.", "known_errors": "At 30 sites of ten such defects in three compositions, r²SCAN's search was repeated with up to twice the starts and other random shakes. Of their 55 forms, 51 kept their energy within 0.05 eV. The other four differed by 0.3 to 0.5 eV (20 to 35% of r²SCAN's mean gap), two each way, so a search can miss a lower form. The two that fell were among the five traps beside F or Cl, so the level (+1/−1) may well be too high, there by 0.15 eV. In cells four times as large, relaxed again in r²SCAN at the lower cutoff and with no new search, 55 formation energies moved by 0.13 eV, and 39 levels by 0.12 (root mean squares; both about 9% of that gap). Those of charged added O, of two holes and of two trapped electrons moved by up to 0.5. At the same structures, 16 r²SCAN levels differed in VASP by 0.04 eV, and 47 formation energies by 0.08 (root mean squares; 3 and 6% of that gap). From each method's conduction edge, 27 two-electron levels of added O, and of N, F or Cl in an O's place, lay on average 0.60 eV higher in r²SCAN than in the RPA with G₀W₀'s edge, and 0.42 higher in HSE06 (20 and 14% of G₀W₀'s gap). DD-PBE0's and HISS's differed from the RPA's by 2 and 4% of it (root mean squares).", "lab_check": "No energy or level of this defect in an amorphous film was compared with a measurement, so those and their trends with composition are unchecked. In crystals, the enthalpies of making ZnF₂ and GaF₃ from their metals' oxides and F₂, with O₂ given off, were compared with measured ones, at 298 K and with r²SCAN's harmonic modes. HSE06's were 2.5% off (0.05 eV for each F; a root mean square), within our bar of 0.2 eV, r²SCAN's and DD-PBE0's 3%, and HISS's 6%. In crystalline In₂O₃ and ZnO, r²SCAN's search found no form that traps further electrons. That agrees with measured films of In₂O₃ and (Mg,Zn)O, in which F is a shallow donor, though most of their F gives no carrier. HSE06's gap of amorphous InGaZnO₄ is 21% under measured ones, and DD-PBE0's and HISS's are 8 to 9% over.", "cell": {"atoms": "In24 Ga24 Zn24 O96", "side_Å": 12.93, "film's_density_g/cm³": 5.84}, "site": "cell 2, site 83 (InGaZn2), an O that was chosen at random, apart from its cell's others", "that_O_in_the_perfect_film": {"its_metals_(and_how_many_O_each_has)": "Ga at 1.86 Å (4 O), In at 2.17 Å (6 O), Zn at 2.18 Å (5 O), Zn at 2.19 Å (4 O)", "Bader_charge_e": -1.3, "electron's_potential_energy_over_the_mean_at_O_eV": -0.04, "atoms_within_3.5_Å_of_it_xyz": "O 0.00 0.00 0.00; Ga -0.25 1.05 1.52; In 0.98 -1.88 0.48; Zn -1.41 1.30 -1.03; Zn 1.53 0.45 -1.50; O -1.08 2.48 0.68; O 2.71 -0.92 -0.40; O 1.78 2.18 -0.85; O -0.57 -2.15 1.95; O -2.67 -0.08 -1.38; O 1.38 1.41 2.32; O -0.41 1.35 -2.90; O -0.05 -3.08 -1.08; O 2.14 -1.34 2.28; O -1.15 0.88 3.12"}, "cell's_gap_eV": {"r²SCAN": 1.43, "HSE06": 2.58, "DD-PBE0": 3.53, "HISS": 3.49, "HSE06, relaxed": 2.64}, "calculated_static_permittivity_in_the_correction": 13.1, "charges": [{"charge": "+1", "starting_structures": "26", "it_is": "a fluoride ion", "its_anions": [{"atom": "F", "its_metals_(and_how_many_O_each_has)": "Ga at 1.89 Å (3 O), In at 2.29 Å (5 O), Zn at 2.42 Å (4 O)", "Bader_charge_e": -0.79}], "from_the_chosen_site_Å": 0.31, "film's_change": {"furthest_move": "Zn by 0.88 Å", "move_over_0.5_Å": "1 Zn", "bonds_broken": "1 Zn–O", "bonds_made": "2 Zn–O"}, "atoms_within_3.5_Å_xyz": "F 0.00 0.00 0.00; Ga -0.13 1.21 1.44; In 1.29 -1.88 0.25; Zn -1.47 1.51 -1.18; O -0.32 -2.12 1.68; O -0.95 2.52 0.47; O 1.57 1.30 2.02; O -2.43 -0.01 -1.63; O 2.92 -0.89 -0.58; O 1.84 2.30 -1.06; Zn 1.78 1.03 -2.46; O 0.19 -2.98 -1.30; O -1.00 0.94 3.01; O 2.24 -1.42 2.18; O -0.12 1.42 -3.17", "its_own_atoms'_wavenumbers_cm⁻¹": [414, 264, 183], "formation_energy_eV": {"r²SCAN": -1.11, "HSE06": -0.88, "DD-PBE0": -0.49, "HISS": -0.55}, "of_which_the_images'_correction_in_r²SCAN_eV": 0.1, "to_add_for_a_free_energy_eV": {"against": "1 bar of F₂ and 0.2 bar of O₂", "100 °C": -0.06}}, {"charge": "−1", "starting_structures": "46, of which 32 shared their charge with a band, or had no bond to hold it", "it_is": "a fluoride ion, with two electrons trapped near it", "its_anions": [{"atom": "F", "its_metals_(and_how_many_O_each_has)": "Ga at 2.00 Å (4 O), In at 2.15 Å (5 O)", "Bader_charge_e": -0.79}], "trapped_electrons": {"of_the_highest_filled_level": "In with 3 O has 24% (and gains 0.80 e), Zn with 3 O has 14% (and gains 0.30 e)", "closest_of_those_metals": "In–Zn at 2.66 Å, against 3.29 in the perfect film"}, "from_the_chosen_site_Å": 0.16, "film's_change": {"furthest_move": "O by 2.33 Å", "move_over_0.5_Å": "2 O and 3 Zn", "bonds_broken": "3 In–O, 1 Ga–O and 2 Zn–O", "bonds_made": "1 In–O, 2 Ga–O and 2 Zn–O"}, "atoms_within_3.5_Å_xyz": "F 0.00 0.00 0.00; Ga -0.72 1.05 1.54; In 1.11 -1.77 0.52; O -2.46 0.53 0.91; O 1.07 1.29 2.16; O -0.50 -1.97 1.97; Zn 1.45 1.08 -2.18; O 2.76 -0.85 -0.36; O 1.59 2.39 -0.83; Zn -2.44 1.76 -0.58; O -1.14 2.77 0.82; O -0.02 -2.97 -1.05; O -0.31 1.50 -3.04; O 2.18 -1.28 2.37", "its_own_atoms'_wavenumbers_cm⁻¹": [357, 264, 215], "trapped_electrons'_Kohn–Sham_level_from_the_conduction_edge_eV": {"r²SCAN": -0.29, "HSE06": -0.9, "DD-PBE0": -1.75, "HISS": -1.39, "HSE06, relaxed": -1.0}, "formation_energy_eV": {"r²SCAN": 0.37, "HSE06": 0.27, "DD-PBE0": -0.11, "HISS": 0.1, "HSE06, relaxed": 0.23}, "of_which_the_images'_correction_in_r²SCAN_eV": 0.08, "to_add_for_a_free_energy_eV": {"against": "1 bar of F₂ and 0.2 bar of O₂", "100 °C": -0.06}}], "between_the_charges'_forms_in_r²SCAN_Å": {"+1 and −1": 0.4}, "levels_from_the_conduction_edge_eV": {"(+1/−1)": {"r²SCAN": 0.74, "HSE06": 0.58, "DD-PBE0": 0.19, "HISS": 0.33}}, "stablest_of_these_charges_at_the_conduction_edge,_before_any_hop": {"r²SCAN": "+1", "HSE06": "+1", "DD-PBE0": "+1", "HISS": "+1"}, "those_methods_agree_on_it": true, "formation_energy_of_this_site's_bare_vacancy,_before_any_settling_elsewhere,_by_charge_eV": {"+2": {"r²SCAN": 3.16, "HSE06": 3.56, "DD-PBE0": 4.44, "HISS": 4.77, "HSE06, relaxed": 3.6}, "0": {"r²SCAN": 3.59, "HSE06": 3.51, "DD-PBE0": 3.58, "HISS": 3.99, "HSE06, relaxed": 3.51}}, "energy_of_filling_it_from_½F₂,_with_electrons_at_the_conduction_edge_eV": {"from charge 0 to +1": {"r²SCAN": -4.7, "HSE06": -4.39, "DD-PBE0": -4.07, "HISS": -4.54}, "from charge +2 to +1": {"r²SCAN": -4.27, "HSE06": -4.45, "DD-PBE0": -4.94, "HISS": -5.32}}, "if_it_parts_into_that_vacancy_and_a_distant_ion": {"added_ions_compared_in_this_cell": 4, "formation_energy_of_the_lowest_at_−1_eV": {"r²SCAN": -3.25, "HSE06": -3.26, "DD-PBE0": -3.72, "HISS": -3.92, "HSE06, relaxed": -3.28}, "its_sum_with_the_neutral_vacancy's_eV": {"r²SCAN": 0.35, "HSE06": 0.25, "DD-PBE0": -0.14, "HISS": 0.07, "HSE06, relaxed": 0.23}, "that_sum_over_the_searched_form_at_−1_eV": {"r²SCAN": -0.02, "HSE06": -0.03, "DD-PBE0": -0.03, "HISS": -0.03, "HSE06, relaxed": 0.0}, "level_(+1/−1)_with_that_sum,_from_the_conduction_edge_eV": {"r²SCAN": 0.73, "HSE06": 0.57, "DD-PBE0": 0.18, "HISS": 0.31}}, "notes": ["At charge +1, relaxing in HSE06 led to another structure, with a move of 0.5 Å, so that has no value.", "At charge −1, in r²SCAN, the highest filled level lies over the conduction edge or within 0.3 eV of it, so in a larger cell the band may take its electrons.", "In r²SCAN, HSE06, DD-PBE0 and HISS it's a shallow donor here, unless the ion can leave its site behind, and this form at −1 is at most metastable."], "note_on_the_runs": "A run of rough relaxations has up to four, with the time of all and the steps of the longest.", "run_times": ["rough r²SCAN relaxations of a search, in our DFT code, 31 runs (168 atoms): 65 to 1,507 s each on 4 vCPUs (AMD EPYC, Intel Xeon).", "relaxations with a learned potential, and not DFT (168 atoms): 7 s on one shared H100.", "r²SCAN relaxation and single point, in our DFT code, 4 runs (168 atoms): 148 to 629 s each on 8 vCPUs (AMD EPYC, Intel Xeon).", "single points in HSE06, DD-PBE0, HISS, with the search for lower states, in our DFT code, 3 runs (168 atoms): 45 to 56 s each on one H100.", "HSE06 relaxation and single point, in our DFT code, 2 runs (168 atoms): 33 to 35 s each on one H100.", "r²SCAN force constants by finite differences, in our DFT code, 3 runs (168 atoms): 202 to 397 s each on 8 vCPUs (AMD EPYC, Intel Xeon).", "the molecule F₂ in each method, with its modes, in our DFT code (2 atoms): 120 s on 8 vCPUs (AMD EPYC).", "the molecule O₂ in each method, in our DFT code (2 atoms): 231 s on 8 vCPUs (AMD EPYC).", "HSE06 relaxation and single point, in our DFT code (168 atoms): 28 s on one H200.", "single points in r²SCAN, HSE06, DD-PBE0, HISS, with the search for lower states, in our DFT code (168 atoms): 114 s on one H200.", "single points in HSE06, with the search for lower states, in our DFT code (168 atoms): 34 s on one H200."]}